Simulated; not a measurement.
{"formula": "Am3O4Br", "space_group": "Cmcm", "property": "magnetic ground state among collinear orders", "method": {"name": "r²SCAN", "program": "dft", "known_error": "On compounds of Ce, Yb and the actinides in our tests, it told rightly whether a magnet has a net moment or is an antiferromagnet in 29 of 41, and gave moments to 30 of 43 that have no magnetic order."}, "notes": ["The moments are spins alone, and a site's is that within a sphere whose radius is about 0.4 of its atom's shortest bond.", "A label such as Am1 counts that element's sites, in the structure's order.", "The values with spin–orbit coupling rest on a further run, with no atom moved and the spins started along c. All the others leave it out.", "Nearly all the compounds of Am from which the hull is built are copies of like elements' compounds, so a missing competing phase is likelier than usual.", "A partly filled 5f shell has several states in r²SCAN, and a calculation can end in one that is up to 0.1 eV per atom above the lowest, with another gap and another ranking of the magnetic orders. In our tests against measurement, r²SCAN bound trivalent americium too weakly, by about 0.8 eV for each Am atom, and tetravalent by 0.4. So it can make americium divalent where it really isn't.", "The moments on americium are the spins alone, without the orbital moment. In trivalent americium, the usual kind, the orbital moment cancels the spin, so americium may really have no moment.", "r²SCAN puts the filled 5f levels of americium too high and the empty ones too low, so the real gap may be much wider than r²SCAN's, as it was by 1.5 to 2 eV in our tests of three dioxides.", "The ground state's two gaps alone don't show whether spin–orbit coupling has inverted the bands.", "With spin–orbit coupling a gap in r²SCAN is usually too narrow, unless the bands are inverted, so it needn't be nearer the real one than the gap without."], "caution": "Some of these results are doubtful; see the notes after them.", "values": {"magnetic_order": "ferromagnetic", "kind_of_order_is_decided_in_this_method": true, "net_moment_μB_per_formula_unit": 18.0, "magnetisation_T": 1.39, "site_moments_μB": {"Am1": 5.34, "Am2": 5.3, "O1": -0.1, "O2": -0.09, "O3": -0.07}, "with_spin_orbit": {"sizes_of_spin_moments_μB": {"Am": 5.14}, "net_spin_moment_μB_per_formula_unit": 17.54}, "without_it_on_the_same_k_points": {"sizes_of_spin_moments_μB": {"Am": 5.32}, "net_spin_moment_μB_per_formula_unit": 18.0}, "list_of_orders": [{"order": "parallel spins", "energy_meV_per_magnetic_atom": 0}, {"order": "spins opposed in none of the Am2–Am2 pairs at 3.64 Å, all of the Am1–Am2 pairs at 4.07 Å, none of the Am1–Am1 pairs at 4.21 Å and all of the bridged Am2–Am2 pairs at 6.40 Å", "energy_meV_per_magnetic_atom": 12.7}, {"order": "spins opposed in all of the Am2–Am2 pairs at 3.64 Å, none of the Am1–Am2 pairs at 4.07 Å, none of the Am1–Am1 pairs at 4.21 Å and all of the bridged Am2–Am2 pairs at 6.40 Å", "energy_meV_per_magnetic_atom": 23}]}, "structure": {"cell": {"a": 4.213, "b": 12.106, "c": 11.848}, "sites": [["Am", "4c", 0, 0.3729, 0.25], ["Am", "8f", 0, 0.3258, 0.5983], ["O", "4c", 0, 0.5651, 0.25], ["O", "4c", 0, 0.8046, 0.25], ["O", "8f", 0, 0.2645, 0.087], ["Br", "4a", 0, 0, 0]], "relaxed_in": "r²SCAN", "starting_structure": "a guess, made by putting other elements into another crystal's structure, with its cell estimated from like compounds, by learned potentials and a fit to DFT's volumes"}, "ground_state": {"method": "r²SCAN", "program": "dft", "energy_above_hull_meV_per_atom": 0}, "notes_on_the_results": {"notes": ["By their coarse meshes of k-points, the list's energies can be several meV off.", "The pairs that Br bridges at over 140° are Am–Br–Am at 6.40 Å (180°).", "This is the lowest state found from 13 collinear starts. The list's distances and energies, per Am, are from rougher runs with fewer k-points, on the structure relaxed from parallel spins. With the two compared states relaxed and with the full k-points, the best other state lies 12.2 meV per Am higher. The list leaves out further states, from +23 up."]}}